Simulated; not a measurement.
{"formula": "Ca3Ni6Pd2Pt", "space_group": "R-3m", "property": "electric field gradients and quadrupole couplings", "method": {"name": "r²SCAN", "program": "our DFT code", "known_error": "These runs use our DFT code's usual PAW data, as the ground state did."}, "notes": ["The gradients are for atoms at rest. Vzz is the tensor's principal value of largest size. A coupling is the size of eQVzz/h, for the isotope's tabulated quadrupole moment Q (Stone, IAEA, INDC(NDS)-0833, 2021). A site's number counts its element's sites in the structure's order.", "Spin–orbit coupling is left out, which can move the gradients at and beside Pt. In our tests it moved some heavy elements' by next to nothing, and Bi's in Bi₂Se₃ by over half.", "We haven't compared a gradient at Pt with measurement, so the known error doesn't cover it.", "The gradients are those of the magnetic state, whose order, uneven filling of the orbitals or slight distortion can give a site a gradient or an asymmetry that the structure's symmetry forbids. Where it makes a site's atoms differ, the largest is given. An NQR line leaves out the hyperfine field of that order, which would split it.", "The remaining notes are on the crystal's structure and ground state.", "r²SCAN can give a metal moments that are too large, or that the real one lacks, and can choose the wrong order."], "caution": "Some of these results are doubtful; see the notes after them.", "values": {"sites": {"Ca1": {"Vzz_1e21_V_per_m2": 3.51, "asymmetry": 0.0, "isotope": "43Ca", "quadrupole_coupling_size_MHz": 3.46, "highest_NQR_line_MHz": 0.741}, "Ca2": {"Vzz_1e21_V_per_m2": 0.98, "asymmetry": 0.0, "isotope": "43Ca", "quadrupole_coupling_size_MHz": 0.964, "highest_NQR_line_MHz": 0.207}, "Ni": {"Vzz_1e21_V_per_m2": -1.06, "asymmetry": 0.92, "isotope": "61Ni", "quadrupole_coupling_size_MHz": 4.16, "highest_NQR_line_MHz": 2.36}, "Pd": {"Vzz_1e21_V_per_m2": -4.18, "asymmetry": 0.0, "isotope": "105Pd", "quadrupole_coupling_size_MHz": 66.6, "highest_NQR_line_MHz": 20.0}, "Pt": {"Vzz_1e21_V_per_m2": -31.9, "asymmetry": 0.0, "Vzz_axis": "along c"}}}, "structure": {"cell": {"a": 5.029, "c": 25.504}, "sites": [["Ca", "3a", 0, 0, 0], ["Ca", "6c", 0, 0, 0.1395], ["Ni", "18h", 0.1656, 0.8344, 0.2504], ["Pd", "6c", 0, 0, 0.3325], ["Pt", "3b", 0, 0, 0.5]], "relaxed_in": "r²SCAN", "starting_structure": "a calculated one from the Open Quantum Materials Database"}, "ground_state": {"method": "r²SCAN", "program": "our DFT code", "energy_above_hull_meV_per_atom": 55, "magnetic_order": "ferromagnetic", "kind_of_order_is_decided_in_this_method": false}, "notes_on_the_results": {"notes": ["By Löwdin's projections in our DFT code, Pt's d orbitals hold 9.09 electrons, and dxy + dx²−y² − (dxz + dyz)/2 − dz² is +0.13, with z along the axis of Vzz. These counts move charge from anions to cations, so they compare only between sites with like neighbours, and to about 0.03 electron. A positive imbalance makes Vzz more positive, but uneven p orbitals, which aren't counted, often outweigh it.", "The gradient at Pd and Pt is what is left of large parts that cancel. In our repeats of gradients over 0.3 × 10²¹ V/m² that passed our other checks, our DFT code's and VASP's sizes differed by over a quarter at 3 of 36 sites of Pd.", "The gradient at Ni is less sure than the known error says. In our repeats of gradients over 0.3 × 10²¹ V/m² that passed our other checks, our DFT code's and VASP's sizes differed by over a quarter at 17 of 48 sites of Ni, against 4% of the sites of most other elements.", "At Ca1, Ca2, Ni and Pd, a coarser mesh of k-points may change the gradient by up to a quarter, or by 0.04 × 10²¹ V/m² where it is small.", "Where the asymmetry is near 1, Vzz's sign and axis say little.", "The remaining notes are on the crystal's structure and ground state.", "The magnetic order is undecided, since the lowest states are too close to rank with confidence."]}, "run_times": {"this_property": ["Our DFT code, r²SCAN single point with electric field gradients (12 atoms, 1,323 k-points, spin-polarised): 85 s on 16 vCPUs (Intel Xeon).", "Our DFT code, r²SCAN single point with electric field gradients on a coarser k-mesh as a check (12 atoms, 500 k-points, spin-polarised): 3.0 min on 4 vCPUs (Intel Xeon).", "Our DFT code, r²SCAN single point (12 atoms, 512 k-points, spin-polarised): 28 s on 16 vCPUs (AMD EPYC).", "Together these used 42 vCPU-minutes."]}}